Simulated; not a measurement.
{"formula": "Ti12InGa3", "space_group": "Pmmm", "property": "altermagnetism and spin splitting", "method": {"name": "r²SCAN", "program": "dft", "known_error": "Its classing of a given order agreed with a second analysis for all 137 antiferromagnets in our tests, so it is as sure as the calculated order and structure."}, "notes": ["The remaining notes are on the crystal's structure and ground state.", "r²SCAN can give a metal moments that are too large, or that the real one lacks, and can choose the wrong order."], "structure": {"cell": {"a": 5.123, "b": 5.12, "c": 10.207}, "sites": [["Ti", "2m", 0, 0.244, 0], ["Ti", "2n", 0, 0.2506, 0.5], ["Ti", "2s", 0.5, 0, 0.1278], ["Ti", "2s", 0.5, 0, 0.3763], ["Ti", "4x", 0.2499, 0.5, 0.2572], ["In", "1f", 0.5, 0.5, 0], ["Ga", "1h", 0.5, 0.5, 0.5], ["Ga", "2q", 0, 0, 0.2509]], "relaxed_in": "r²SCAN", "starting_structure": "a calculated one from the Alexandria database"}, "values": {"is_altermagnet": false, "largest_spin_moment_within_a_sphere_μB": 0.63}, "ground_state": {"method": "r²SCAN", "program": "dft", "energy_above_hull_meV_per_atom": 18, "magnetic_order": "antiferromagnetic"}, "notes_on_the_results": {"notes": ["In the calculated order, spins are opposed in half of the Ti5–Ti5 pairs at 2.56 Å and in all of the Ti3–Ti3 pairs at 2.61 Å. An element's sites are numbered as they come in the structure. The real crystal's pattern can be another.", "It isn't an altermagnet, since a translation takes one spin's atoms to the other's, which makes the two spins' bands the same at every k-point. None of the orders that were searched is one."]}}